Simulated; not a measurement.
{"formula": "AgCoIrO6", "space_group": "P-31c", "property": "magnetic ground state among collinear orders", "method": {"name": "r²SCAN+U (U = 2.3 eV on Co)", "program": "The DFT code, and the DFT code for spin–orbit coupling, in r²SCAN's locally collinear form", "known_error": "On oxides and halides with a U in our tests, it told rightly whether a magnet has a net moment or is an antiferromagnet in 158 of 184, missed measured ordered moments by 0.3 μB on average, and gave an order to 10 of 11 that really have none. Its competing phases and elements may have used any of our builds. Put on one zero, their energies agreed within 0.13 meV per atom in nine of ten, but about one magnetic run in fifty ended in another state."}, "notes": ["The moments are spins alone, and a site's is that within a sphere whose radius is about 0.4 of its atom's shortest bond. That holds only a third to three quarters of a 4d or 5d ion's spin.", "The values with spin–orbit coupling rest on a further run, with no atom moved and the spins started along c. All the others leave it out.", "The magnetic orders were compared without spin–orbit coupling, which is strong on Ir, and can change which is lowest."], "caution": "Some of these results are doubtful; see the notes after them.", "values": {"magnetic_order": "antiferromagnetic", "kind_of_order_is_decided_in_this_method": false, "net_moment_μB_per_formula_unit": 0.0, "site_moments_μB": {"Ir": [0.46, -0.46], "O": [0.09, -0.09]}, "with_spin_orbit": {"sizes_of_spin_moments_μB": {"Ir": 0.38}}, "without_it_on_the_same_k_points": {"sizes_of_spin_moments_μB": {"Ir": 0.47}}, "list_of_orders": [{"order": "the ground state's order (spins opposed in 2/3 of the Ir–Ir pairs at 4.99 Å)", "energy_meV_per_magnetic_atom": -4.1}, {"order": "parallel spins", "energy_meV_per_magnetic_atom": 0}, {"order": "no moments", "energy_meV_per_magnetic_atom": 76}, {"order": "Co opposed to Ir (spins opposed in all of the Co–Ir pairs at 2.88 Å, all at 4.56 Å and none of the Ir–Ir pairs at 4.99 Å) (1.2 μB on Co and 0.6 μB on Ir)", "energy_meV_per_magnetic_atom": 219}]}, "structure": {"cell": {"a": 4.995, "c": 9.121}, "sites": [["Ag", "2b", 0, 0, 0], ["Co", "2c", "1/3", "2/3", 0.25], ["Ir", "2d", "2/3", "1/3", 0.25], ["O", "12i", 0.0034, 0.3752, 0.1362]], "relaxed_in": "r²SCAN+U (U = 2.3 eV on Co)", "starting_structure": "a calculated one from the Alexandria database"}, "ground_state": {"method": "r²SCAN+U", "program": "The DFT code, and the DFT code for spin–orbit coupling, in r²SCAN's locally collinear form", "energy_above_hull_meV_per_atom": 89}, "notes_on_the_results": {"notes": ["By their coarse meshes of k-points, the list's energies can be several meV off.", "The magnetic order is undecided, since the lowest states are too close to rank with confidence. One of them has a net moment of 1.1 μB per formula unit, and the values are for another. Spins are opposed in 2/3 of the Ir–Ir pairs at 4.99 Å and in 1/3 at 5.40 Å. The spins form (100) layers 1.4 to 2.9 Å apart, two up and two down.", "This is the lowest state found from 25 collinear starts. The list's distances and energies, per Ir, are from rougher runs with fewer k-points, on the structure relaxed from parallel spins. With the two compared states relaxed and with the full k-points, this state lies 2.4 meV per Ir below parallel spins. The list leaves out further states, from +212 up.", "In its magnetic order, a distortion shifts atoms by up to 0.02 Å, which is averaged out in the structure that is given.", "A run that starts from free atoms' orbitals, with high parallel spins, ends instead in another metallic state with moments of 1.1 μB. That lies 28 meV per atom above the lowest state that a search of the orbitals finds, with both on a starting guess that a learned potential had relaxed and DFT hadn't.", "The crystal comes out as a metal with its U, which suits insulators: a U favours moments, and an order of charges or orbitals that would open a gap can be missed.", "That build's U acts on slightly different orbitals, and its runs started from the ground state's moments, but not from its filling of the orbitals. Of the runs with and without the coupling, the DFT code warned, as it usually does for a metal with a U, that a state with another order of spins, orbitals or charges may be lower and have a gap.", "With spin–orbit coupling, Ir's spin density can point many ways within each atom, and r²SCAN has no unique form for that. The run with it takes the locally collinear form, which follows the spin's direction at each point. The gap and Ir's spin can depend strongly on that choice, and on the code. The projected form, which is the DFT code's default and takes only the spin along one axis, tends to give narrower gaps, and the multicollinear form wider ones. None is known to be the most accurate.", "The integral of the spin density's size, whatever its direction, is 1.49 μB per formula unit with the coupling and 1.71 without it."]}}